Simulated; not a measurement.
{"formula": "La5AlSi2O13", "space_group": "Pm", "property": "spin–orbit splittings at the band edges", "method": {"name": "r²SCAN with spin–orbit coupling", "program": "dft", "known_error": "In our tests on 11 semiconductors with no atom heavier than tellurium, r²SCAN's split-off energies were typically 5% under the measured ones (in Carrier and Wei, arXiv:cond-mat/0403409), while its gaps are usually too narrow, and its spin splittings have had only one test against measurement (Sakano et al., arXiv:1205.3005)."}, "notes": ["The bands, and so the gap, were made self-consistent with spin–orbit coupling, with no atom moved.", "The remaining notes are on the crystal's structure and ground state.", "The gap in r²SCAN is typically 20 to 30% too narrow, by our tests."], "values": {"r²SCAN_gap_without_the_coupling_eV": 4.93, "r²SCAN_gap_with_the_coupling_eV": 4.93, "valence_top_at": "Γ", "conduction_bottom_at": "Γ", "valence_spin_splitting_meV": 0, "valence_spin_splitting_coefficient_α_eV_Å": "under 0.05", "conduction_spin_splitting_meV": 0, "conduction_spin_splitting_coefficient_α_eV_Å": "under 0.05"}, "structure": {"cell": {"a": 9.731, "b": 7.252, "c": 9.736, "beta": 119.79}, "sites": [["La", "1a", 0, 0, 0], ["La", "1a", 0.221, 0, 0.7402], ["La", "1a", 0.4698, 0, 0.2211], ["La", "1b", 0.2381, 0.5, 0.2255], ["La", "1b", 0.4672, 0.5, 0.9768], ["La", "1b", 0.9857, 0.5, 0.7528], ["La", "2c", 0.5605, 0.2499, 0.6454], ["La", "2c", 0.8962, 0.2502, 0.3092], ["Al", "1a", 0.2613, 0, 0.3895], ["Al", "1b", 0.8563, 0.5, 0.0104], ["Si", "1a", 0.6001, 0, 0.9514], ["Si", "1a", 0.8317, 0, 0.6138], ["Si", "1b", 0.1978, 0.5, 0.5828], ["Si", "1b", 0.6351, 0.5, 0.3553], ["O", "1a", 0.0567, 0, 0.3068], ["O", "1a", 0.2328, 0, 0.9842], ["O", "1a", 0.3666, 0, 0.5965], ["O", "1a", 0.6383, 0, 0.5182], ["O", "1a", 0.6994, 0, 0.8567], ["O", "1a", 0.7144, 0, 0.1423], ["O", "1a", 0.9029, 0, 0.4945], ["O", "1b", 0.1027, 0.5, 0.3897], ["O", "1b", 0.2311, 0.5, 0.9809], ["O", "1b", 0.3886, 0.5, 0.6558], ["O", "1b", 0.5594, 0.5, 0.4706], ["O", "1b", 0.7348, 0.5, 0.8056], ["O", "1b", 0.7562, 0.5, 0.1178], ["O", "1b", 0.8286, 0.5, 0.4548], ["O", "2c", 0.14, 0.3188, 0.6399], ["O", "2c", 0.3338, 0.1918, 0.3348], ["O", "2c", 0.4861, 0.1822, 0.8952], ["O", "2c", 0.5788, 0.3183, 0.2406], ["O", "2c", 0.8886, 0.1808, 0.7287], ["O", "2c", 0.9826, 0.3081, 0.0815]], "relaxed_in": "r²SCAN", "starting_structure": "a calculated one from the Materials Project"}, "ground_state": {"method": "r²SCAN", "program": "dft", "energy_above_hull_meV_per_atom": 5, "magnetic_order": "none"}, "notes_on_the_results": {"notes": ["Without the coupling, neither edge is a threefold level that lies clear of the other bands, so no split-off energy is given.", "Spins at the valence edge: the band's two branches lie within 1 meV of each other. Near Γ they have no splitting that is linear in k, or one with a coefficient under 0.05 eV Å. The fit gives about 0.022, which is too small to be resolved here.", "Spins at the conduction edge: the band's two branches lie within 1 meV of each other. Near Γ they have no splitting that is linear in k, or one with a coefficient under 0.05 eV Å. The fit gives about 0.023, which is too small to be resolved here."]}, "run_times": {"this_property": ["r²SCAN+SOC single point with band energies (42 atoms, 16 k-points, with a search for the band edges over many further k-points): 5.0 min on 16 vCPUs (AMD EPYC)."]}}